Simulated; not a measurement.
{"formula": "Gd2Si2O7", "space_group": "P2_1/c", "property": "orbital make-up of the electronic states", "method": {"name": "r²SCAN, with Löwdin's projections of the states", "program": "our DFT code", "known_error": "In our tests on 61 crystals, our DFT code and VASP agreed within 0.05 eV on a centre and 1 point on a share nine times in ten, but another choice of orbitals often changes a share by 10 to 60% of itself, and typically moves a centre by 0.1 eV, or by 0.3 for an early metal's d and 0.7 for a metal's p."}, "notes": ["Our DFT code projects the states on free atoms' orbitals, made orthogonal by Löwdin's method, and our own script averages over energy, so counts and shares are approximate.", "A shell's centre is the mean energy of the middle 80% of its filled states, over all its element's atoms, and its marks are the means around their 10% and 90% points. Its count includes its share of the bonds, so a formally empty shell has one too.", "What a shell has below the lowest energy that is counted, as in the 2s bands of N, O and F, is left out, so its count can be short.", "r²SCAN puts Gd's filled 4f states about 3 eV too high, and its empty ones too low.", "Energies are from the valence-band top, and states are counted down to −12 eV. A shell may have gaps between its marks, so its centre is a mean and needn't be a level. Weight in a distant band can pull a mark far out, and the centre too.", "The shares of the highest filled and the lowest empty state are means over any states that are degenerate with them. Those within 0.3 eV can differ, since a flatter band nearby can outweigh that state.", "The rest of the states lies in shells that aren't named, such as most elements' outer s, or in no orbital, as between the atoms. Most metals' empty p shells aren't projected on, so their neighbours' counts and shares take in part of that weight.", "The d shell of Gd is wide enough to take in part of the neighbours' states, so its weight in the filled states can be too high.", "These states are calculated without spin–orbit coupling, which would split Gd 4f.", "The remaining notes are on the crystal's structure and ground state.", "The measured crystal that matches it was made under high pressure, and may be only metastable at normal pressure.", "A real form can lie above another if it is made at high pressure or temperature. DFT can also misrank two forms, as r²SCAN puts rutile above anatase, and hcp Co above bcc.", "The gap in r²SCAN is typically 20 to 30% too narrow, by our tests.", "r²SCAN can choose the wrong magnetic order, or give one to a crystal that really has none."], "caution": "The crystal's structure or ground state is in some doubt; see the notes after the results.", "structure": {"cell": {"a": 6.561, "b": 6.658, "c": 12.551, "beta": 107.79}, "sites": [["Gd", "4e", 0.0284, 0.1084, 0.3624], ["Gd", "4e", 0.3483, 0.1783, 0.1545], ["Si", "4e", 0.2098, 0.5766, 0.3894], ["Si", "4e", 0.3967, 0.674, 0.085], ["O", "4e", 0.0033, 0.7217, 0.3328], ["O", "4e", 0.1619, 0.108, 0.9601], ["O", "4e", 0.2241, 0.0113, 0.5487], ["O", "4e", 0.2901, 0.6685, 0.6505], ["O", "4e", 0.2972, 0.5092, 0.2873], ["O", "4e", 0.3742, 0.0901, 0.341], ["O", "4e", 0.4074, 0.7167, 0.4683]], "relaxed_in": "r²SCAN", "starting_structure": "a measured one from the Crystallography Open Database"}, "values": {"filled_shells": {"Gd 5d": {"electrons_per_atom": 1.1, "centre_eV": -2.95, "lower_mark_eV": -5.1, "upper_mark_eV": -1.1}, "Gd 4f": {"electrons_per_atom": 7.1, "centre_eV": -2.51, "lower_mark_eV": -2.9, "upper_mark_eV": -1.9}, "Si 3p": {"electrons_per_atom": 0.9, "centre_eV": -4.18, "lower_mark_eV": -6.1, "upper_mark_eV": -2.1}, "O 2p": {"electrons_per_atom": 5.0, "centre_eV": -2.5, "lower_mark_eV": -5.3, "upper_mark_eV": -0.6}}, "shares_within_0.3_eV_of_the_valence_band_top_percent": {"O 2p": 94, "Gd 5d": 2, "Gd 4f": 1, "Si 3p": 1, "the rest": 2}, "shares_within_0.3_eV_of_the_conduction_band_bottom_percent": {"Gd 4f": 98, "Gd 5d": 1, "O 2p": 1, "the rest": 1}, "shares_of_the_highest_filled_state_percent": {"O 2p": 95, "Gd 5d": 1, "Gd 4f": 1, "Si 3p": 1, "the rest": 2}, "shares_of_the_lowest_empty_state_percent": {"Gd 4f": 98, "Gd 5d": 1, "the rest": 1}}, "ground_state": {"method": "r²SCAN", "program": "our DFT code", "energy_above_hull_meV_per_atom": 12, "magnetic_order": "ferrimagnetic", "kind_of_order_is_decided_in_this_method": false}, "notes_on_the_results": {"notes": ["The remaining notes are on the crystal's structure and ground state.", "The crystal lies 12 meV per atom above another structure of this formula, a measured one (COD 8103805) in space group P-1.", "The magnetic order is undecided, since the lowest states are too close to rank with confidence. Its opposed Gd moments are equal, as in an antiferromagnet, and it counts as ferrimagnetic only because no symmetry relates their sites."]}, "run_times": {"this_property": ["Our DFT code, r²SCAN single point with density of states (44 atoms, 48 k-points, 405-point k-mesh for the density of states, spin-polarised): 11 min on 16 vCPUs (AMD EPYC)."]}}